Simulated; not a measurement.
{"formula": "KCuF4", "space_group": "P2_1/c", "property": "electric field gradients and quadrupole couplings", "method": {"name": "r²SCAN", "program": "dft", "known_error": "In our tests on 74 crystals, 83 quadrupole couplings of various elements lay typically 10% from the measured ones, and within 25% four times in five, though small ones can be far off."}, "notes": ["The gradients are for atoms at rest. Vzz is the tensor's principal value of largest size. A coupling is the size of eQVzz/h, for the isotope's tabulated quadrupole moment Q (Stone, IAEA, INDC(NDS)-0833, 2021). A site's number counts its element's sites in the structure's order.", "The remaining notes are on the crystal's structure and ground state.", "In our tests on oxides and fluorides of Cu or Ag that is beyond divalent, the gap in r²SCAN was typically 45 to 65% narrower than HSE06's, which may itself be too wide."], "caution": "Some of these results are doubtful; see the notes after them.", "structure": {"cell": {"a": 5.826, "b": 7.925, "c": 8.309, "beta": 110.93}, "sites": [["K", "4e", 0.4101, 0.2483, 0.3524], ["Cu", "2a", 0, 0, 0], ["Cu", "2c", 0, 0, 0.5], ["F", "4e", 0.0012, 0, 0.2143], ["F", "4e", 0.0694, 0.7182, 0.0173], ["F", "4e", 0.3166, 0.0468, 0.5795], ["F", "4e", 0.3191, 0.0394, 0.0792]], "relaxed_in": "r²SCAN", "starting_structure": "a guess, made by putting other elements into another crystal's structure, and relaxing or resizing it with learned potentials"}, "values": {"sites": {"K": {"Vzz_1e21_V_per_m2": -1.51, "asymmetry": 0.93, "isotope": "39K", "quadrupole_coupling_size_MHz": 2.2, "highest_NQR_line_MHz": 1.25}, "Cu1": {"Vzz_1e21_V_per_m2": -23.4, "asymmetry": 0.02, "Vzz_axis": "at 90° to its shortest bond (to F)", "isotope": "63Cu", "quadrupole_coupling_size_MHz": 124, "highest_NQR_line_MHz": 62.2}, "Cu2": {"Vzz_1e21_V_per_m2": -22.2, "asymmetry": 0.03, "Vzz_axis": "along c", "isotope": "63Cu", "quadrupole_coupling_size_MHz": 118, "highest_NQR_line_MHz": 59.1}, "F1": {"Vzz_1e21_V_per_m2": 22.2, "asymmetry": 0.08}, "F2": {"Vzz_1e21_V_per_m2": 21.6, "asymmetry": 0.02}, "F3": {"Vzz_1e21_V_per_m2": 19.9, "asymmetry": 0.07}, "F4": {"Vzz_1e21_V_per_m2": 20.1, "asymmetry": 0.12}}}, "ground_state": {"method": "r²SCAN", "program": "dft", "energy_above_hull_meV_per_atom": 23, "magnetic_order": "none"}, "notes_on_the_results": {"notes": ["By Löwdin's projections, Cu1's d orbitals hold 8.93 electrons, and dxy + dx²−y² − (dxz + dyz)/2 − dz² is −0.82, with z along the axis of Vzz; Cu2's d orbitals hold 8.95 electrons, and dxy + dx²−y² − (dxz + dyz)/2 − dz² is −0.83, with z along the axis of Vzz. These counts move charge from anions to cations, so they compare only between sites with like neighbours, and to about 0.03 electron. A positive imbalance makes Vzz more positive, but uneven p orbitals, which aren't counted, often outweigh it.", "Where the asymmetry is near 1, Vzz's sign and axis say little.", "The remaining notes are on the crystal's structure and ground state.", "The crystal's relaxation began in space group P-1 with 24 atoms in the primitive cell, and ended within 0.03 Å of the higher symmetry of space group P2_1/c.", "The crystal lies 23 meV per atom above another structure of this formula, one from our own calculations in space group Cmcm."]}, "run_times": {"this_property": ["r²SCAN single point with electric field gradients (24 atoms, 120 k-points): 15 s on 16 vCPUs (AMD EPYC).", "r²SCAN single point (24 atoms, 120 k-points): 15 s on 16 vCPUs (AMD EPYC).", "Together these used 8.0 vCPU-minutes."]}}